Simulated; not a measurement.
{"material": "amorphous WO₃", "defect": "Ti in place of W", "method": "These results are calculated by density functional theory, in the hybrid HSE06 unless a key names another functional. The film is modelled by 6 periodic cells, with no surface, which were chosen from 7 for a low energy and a wide gap. First the learned potential PET-MAD-S 1.6 quenched them from the melt at about 70 K/ps, with springs to keep hot anions from pairing. r²SCAN then aged each by keeping whichever of over 100 local disturbances lowered it, and r²SCAN+rVV10 relaxed it to zero stress. Plain r²SCAN then relaxed its atoms once more. Each site is a random W atom of a cell. The film only relaxes about the defect, and isn't melted or annealed with it, so an impurity that was there during growth may be bonded otherwise. Our plane-wave PAW DFT code relaxed each charge at fixed volume and spin, first in r²SCAN (500 eV) from distorted starts and from the neighbouring charges' structures, and then in HSE06 (450 eV) from the best of those, at Γ. Spin–orbit coupling and zero-point motion are left out. Charged cells have Kumagai and Oba's correction, and vertical levels that of Gake et al., both in our own code, with the film's dielectric constants from perturbation theory in r²SCAN, at Γ in one to three of its cells. A carrier that is trapped away from the defect gets a point charge of its own, even in a neutral cell. Where such a neutral has one pair and no spin, the defect's point charge is shifted by the dipole of the ions' moves. With a distant carrier the correction is rough, and can be off by more than the error stated below.", "known_error": "In our tests, mostly on vacancies, H and main-group guests in oxides and nitrides, a site's thermodynamic level in HSE06 moved by 0.05 eV in VASP at the same structures (root mean square), by 0.2 in a cell four times as large, and by 0.2 with 60% more starts, which moved a mean of six sites by 0.1. Most hardly moved, and a few by 1 eV or more. Those starts moved HSE06's vertical levels by 0.4 eV, and formation energies in both HSE06 and r²SCAN by 0.2, apart from two sites in Si₃N₄. Where we compared them, HSE06's gaps of such cells lay from about 1.5 eV under measured ones (SiO₂ and AlN) to about 1 over (Nb₂O₅), so whether a level near an edge is in a real film's gap isn't settled.", "check_against_measurements": "In HSE06, eleven vertical levels in amorphous oxides were 0.9 eV from measured absorption, photoemission and detrapping energies (root mean square), which misses our bar of 0.6, though an absorption also has the attraction that these leave out. The error in a change was 1.2 eV, against 2.1 for predicting none. HSE06's thermodynamic levels in two silicate glasses failed against redox potentials in melts: under 80% of pairs were in order, and changes were worse than predicting none. A melt compensates each charge and these cells don't, and the errors follow the defect's charge, by about 1 eV for each unit.", "definitions": "A level is the Fermi level at which two relaxed charges are equal in energy, whatever barrier lies between them. A vertical level keeps the atoms of its first charge, and has no attraction between electron and hole. Each method's edges are its own highest filled and lowest empty levels of the same cell with nothing added. They can be tail states, and they and the film's own traps can lie on the miscoordinated atoms that a fast quench leaves. U is the level at which a charge gains an electron less that at which it loses one. It is given only at sites where every carrier is on or beside the defect, and the spin on the Ti changes in both steps with no bond between anions made or broken, so its mean needn't be the difference of the mean levels. A carrier counts as spread if under about half of it lies in a sphere of 15 atoms' volume. So small a cell can't hold a shallow, hydrogen-like state. A state with no unpaired electron is spin-restricted. Some vertical levels' final states were also tried with two unpaired electrons, of parallel or opposed spins, and the lowest that is on or beside the defect counts. Each method has its own state of each charge, which is the lowest that it found before any correction, except that one with a spread carrier has to be 0.7 eV lower to count, and one with a carrier trapped elsewhere 0.5 eV. Charges that weren't tried can be lower, as the film itself can trap further carriers. A bond is any contact within 0.45 Å of the covalent radii's sum that no third atom bridges at over 80°. But two cations, or two anions, that have two N or O neighbours in common count as bonded only if they share a filled orbital near the gap. Formation energies have the Fermi level at the method's own valence edge, and exchange atoms with ω-Ti and bcc W. They leave out what the glass itself gained, where undoing the defect shows a gain. If the Ti held all the change, its formal valence would be the charge plus 6. An atom's spin or share is that in its Voronoi cell. Where a state lists contacts between the film's cations, two that have an N or O neighbour in common appear only if they share a filled orbital near the gap. A real bond can be missing from that list.", "charges_tried": ["0", "−1", "−2", "−3", "−4"], "site": "3 of 6", "place_angstrom": [9.77, 10.81, 15.77], "bonds_of_the_W_that_was_there_in_r2scan": "O at 1.72, O at 1.86, O at 1.86, O at 1.88, O at 2.10, O at 2.31 Å", "the_host_cells_atoms_by_number_of_bonds_in_r2scan": {"O": {"1": 17, "2": 60, "3": 4}, "W": {"5": 13, "6": 14}}, "structure_before_relaxing_made_from_the_r2scan_host": {"lattice_angstrom": [[13.076, 2.743, 0.456], [2.852, 10.944, 2.184], [0.395, 2.059, 14.539]], "positions_angstrom": {"O1": [8.55, 12.13, 15.22], "O2": [10.51, 5.98, 4.17], "O3": [5.85, 3.83, 6.12], "O4": [2.91, 10.72, 3.11], "O5": [12.76, 9.62, 3.88], "O6": [4.72, 9.64, 12.73], "O7": [7.08, 9.39, 11.33], "O8": [12.87, 6.83, 3.3], "O9": [10.05, 4.89, 6.62], "O10": [13.39, 7.77, 11.85], "O11": [3.62, 7.99, 7.64], "O12": [4.78, 4.95, 12.53], "O13": [14.14, 7.93, 5.31], "O14": [7.73, 2.81, 4.44], "O15": [4.32, 8.75, 2.22], "O16": [5.36, 11.27, 7.78], "O17": [4.28, 4.92, 7.91], "O18": [10.1, 7.51, 7.58], "O19": [7.68, 4.61, 8.01], "O20": [5.98, 8.4, 14.82], "O21": [10.49, 11.22, 4.57], "O22": [10.87, 10.92, 14.27], "O23": [13.02, 7.49, 15.55], "O24": [7.53, 10.27, 8.55], "O25": [6.2, 11.68, 1.29], "O26": [10.71, 8.49, 5.16], "O27": [15.04, 8.64, 7.47], "O28": [14.76, 5.8, 6.96], "O29": [2.77, 11.97, 0.78], "O30": [8.43, 6.86, 5.55], "O31": [8.42, 12.11, 6.99], "O32": [10.35, 10.4, 7.93], "O33": [9.4, 5.57, 13.91], "O34": [11.16, 7.65, 13.64], "O35": [6.84, 6.98, 10.2], "O36": [11.23, 9.99, 1.83], "O37": [4.05, 6.64, 10.38], "O38": [4.61, 10.13, 0.04], "O39": [5.66, 3.57, 2.86], "O40": [11.34, 9.56, 16.38], "O41": [10.44, 7.19, 16.1], "O42": [0.83, 9.67, 4.92], "O43": [7.0, 10.67, 13.68], "O44": [9.21, 9.17, 3.04], "O45": [5.45, 9.0, 9.21], "O46": [8.83, 9.38, 15.59], "O47": [13.3, 12.42, 14.07], "O48": [3.81, 6.3, 5.14], "O49": [15.44, 7.12, 3.03], "O50": [1.76, 12.27, 4.91], "O51": [2.87, 2.23, 1.25], "O52": [5.73, 6.54, 6.66], "O53": [5.84, 4.56, 9.98], "O54": [6.24, 2.3, 8.39], "O55": [7.56, 7.81, 7.87], "O56": [4.88, 6.03, 2.67], "O57": [3.48, 8.89, 4.68], "O58": [11.6, 9.11, 10.33], "O59": [13.94, 6.94, 9.09], "O60": [14.42, 9.64, 10.0], "O61": [1.92, 9.33, 0.82], "O62": [5.92, 7.24, 12.45], "O63": [7.08, 13.35, 13.02], "O64": [12.45, 8.51, 8.16], "O65": [5.74, 9.25, 6.57], "O66": [8.31, 8.07, 13.43], "O67": [9.14, 8.62, 9.79], "O68": [13.09, 9.58, 13.94], "O69": [2.41, 6.97, 3.1], "O70": [7.97, 9.53, 5.87], "O71": [7.37, 4.7, 1.19], "O72": [2.16, 5.14, 13.46], "O73": [14.06, 10.79, 16.21], "O74": [3.77, 3.1, 4.56], "O75": [3.19, 10.45, 9.34], "O76": [5.96, 7.81, 4.36], "O77": [6.43, 11.79, 5.38], "O78": [2.98, 10.42, 6.64], "O79": [14.33, 4.87, 4.31], "O80": [12.19, 6.49, 6.43], "O81": [4.96, 5.92, 14.9], "W82": [13.32, 8.36, 10.1], "W83": [6.05, 2.9, 4.58], "W84": [6.25, 8.97, 13.02], "W85": [6.11, 3.97, 8.11], "W86": [6.86, 12.35, 14.35], "W87": [5.43, 5.96, 11.06], "W88": [10.3, 6.44, 6.01], "W89": [4.3, 7.65, 3.67], "W90": [3.29, 2.5, -0.5], "W91": [7.25, 8.71, 9.65], "W92": [13.79, 7.16, 7.08], "W93": [2.29, 10.52, 4.94], "W94": [5.59, 4.89, 1.45], "W95": [12.93, 7.74, 13.76], "W96": [3.7, 6.34, 6.94], "W97": [1.13, 5.73, 3.07], "W98": [10.63, 8.91, 8.68], "W99": [15.82, 5.36, 3.66], "W100": [10.87, 9.71, 3.89], "W101": [6.96, 7.74, 6.19], "W102": [11.5, 5.9, 2.62], "W103": [9.32, 7.13, 14.56], "W104": [7.03, 10.77, 6.8], "W105": [12.69, 11.17, 15.01], "W106": [3.22, 10.26, 1.34], "W107": [4.17, 9.89, 8.09], "Ti108": [9.77, 10.81, 15.77]}}, "gap_in_hse06_ev": 3.6, "gap_in_r2scan_ev": 2.44, "levels": [{"charges": "0/−1", "above_valence_edge_in_hse06_ev": null, "below_conduction_edge_in_hse06_ev": null, "notes_on_hse06": ["Here there is no value, as at charge 0 two holes may do better in the bond that they make in the cell with nothing added, which the search didn't settle."]}, {"charges": "−1/−2", "above_valence_edge_in_hse06_ev": 0.98, "below_conduction_edge_in_hse06_ev": 2.62, "above_valence_edge_in_r2scan_ev": 0.2, "notes_on_hse06": ["Here the spin changes on the atoms beside the Ti, and hardly on the Ti itself."]}, {"charges": "−2/−3", "above_valence_edge_in_hse06_ev": 3.36, "below_conduction_edge_in_hse06_ev": 0.24, "above_valence_edge_in_r2scan_ev": 2.44, "notes_on_hse06": ["Here a carrier lies mainly on the film's atoms beyond the defect's first neighbours at charge −3, in a trap that the film has anyway or that the defect made."]}, {"charges": "−3/−4", "above_valence_edge_in_hse06_ev": null, "below_conduction_edge_in_hse06_ev": null, "above_valence_edge_in_r2scan_ev": 2.75, "notes_on_hse06": ["Here there is no value, as our model of point charges can't reliably place the carriers of charge −4."]}, {"charges": "0/−2", "above_valence_edge_in_hse06_ev": null, "below_conduction_edge_in_hse06_ev": null, "notes_on_hse06": ["Here there is no value, as at charge 0 two holes may do better in the bond that they make in the cell with nothing added, which the search didn't settle."]}], "vertical_levels": [{"from_charge": "−1", "to_charge": "−2", "above_valence_edge_in_hse06_ev": 3.29, "below_conduction_edge_in_hse06_ev": 0.31}], "gained_by_the_glass_itself_in_hse06_ev": 0.11, "gained_by_the_glass_itself_in_r2scan_ev": 0.08, "states_in_hse06": [{"charge": "0", "unpaired_electrons": 0, "carriers": "on or beside the defect", "lowest_of_the_charges_tried_at_fermi_levels": "unknown, as one charge has no reliable energy", "bonds_of_the_added_Ti": "O at 1.84, O at 1.84, O at 1.91, O at 1.92, O at 2.01, O at 2.13 Å", "new_bonds_between_anions": ["O40–O46 at 1.42 Å"], "unpaired_electrons_tried_in_either_method": [0, 2], "starts": {"HSE06": 2, "r²SCAN": 30}, "largest_force_ev_per_angstrom": 0.027, "relaxed_positions_of_atoms_that_moved_over_0.15_angstrom": {"O2": [10.36, 5.9, 4.05], "O6": [4.72, 9.44, 12.7], "O8": [12.61, 7.0, 3.09], "O9": [9.96, 4.8, 6.45], "O10": [13.65, 7.86, 12.06], "O12": [4.98, 4.98, 12.64], "O13": [14.16, 7.81, 5.06], "O14": [7.78, 2.62, 4.73], "O18": [10.2, 7.29, 7.56], "O22": [11.01, 11.21, 14.11], "O27": [14.97, 8.55, 7.34], "O28": [14.61, 5.83, 7.07], "O32": [11.01, 9.98, 8.33], "O33": [9.37, 5.79, 13.66], "O34": [11.27, 7.76, 13.61], "O37": [4.12, 6.72, 10.6], "O39": [6.03, 3.73, 3.0], "O40": [10.99, 9.42, 16.23], "O41": [10.59, 6.96, 16.01], "O44": [9.23, 9.41, 2.95], "O46": [9.72, 9.29, 15.61], "O47": [13.37, 12.62, 13.9], "O49": [15.27, 7.08, 2.83], "O51": [3.07, 2.16, 1.28], "O58": [11.7, 8.1, 10.44], "O59": [14.69, 6.6, 9.85], "O60": [14.54, 9.36, 9.89], "O62": [6.19, 7.2, 12.52], "O64": [12.73, 7.74, 8.3], "O66": [8.41, 8.36, 13.55], "O68": [13.19, 9.69, 13.94], "O71": [7.55, 4.84, 1.17], "O72": [2.34, 5.26, 13.59], "O73": [14.1, 10.95, 16.05], "O74": [3.84, 3.21, 4.34], "O77": [6.26, 11.77, 5.47], "O80": [12.1, 6.41, 6.09], "O81": [5.18, 5.89, 15.06], "W82": [13.68, 7.93, 10.16], "W88": [10.2, 6.36, 5.89], "W90": [3.44, 2.51, -0.47], "W92": [13.66, 7.16, 6.71], "W94": [5.77, 4.93, 1.51], "W95": [13.03, 7.85, 13.79], "W97": [1.07, 5.81, 2.81], "W98": [10.75, 8.43, 8.91], "W102": [11.47, 5.71, 2.6], "W103": [9.45, 7.26, 14.47], "W105": [12.71, 11.35, 14.76], "Ti108": [9.95, 11.2, 15.7]}}, {"charge": "−1", "unpaired_electrons": 1, "carriers": "on or beside the defect", "lowest_of_the_charges_tried_at_fermi_levels": "unknown, as one charge has no reliable energy", "formation_energy_in_r2scan_ev": 1.61, "correction_included_in_hse06_ev": 0.13, "bonds_of_the_added_Ti": "O at 1.84, O at 1.85, O at 1.87, O at 1.91, O at 2.06, O at 2.22 Å", "atoms_with_most_spin": [{"atom": "O46", "spin": 0.75, "from_the_added_atom_angstrom": 1.8, "bonds": "Ti at 1.84, W at 2.28 Å"}, {"atom": "O40", "spin": 0.21, "from_the_added_atom_angstrom": 2.1, "bonds": "W at 1.85, Ti at 2.06, W at 2.73 Å"}], "other_minima": [{"uncorrected_energy_over_this_in_hse06_ev": 0.13, "unpaired_electrons": 1}, {"uncorrected_energy_over_this_in_hse06_ev": 0.42, "unpaired_electrons": 1}], "unpaired_electrons_tried_in_either_method": [1], "starts": {"HSE06": 4, "r²SCAN": 22}, "largest_force_ev_per_angstrom": 0.039, "relaxed_positions_of_atoms_that_moved_over_0.15_angstrom": {"O6": [4.68, 9.48, 12.66], "O9": [10.02, 4.8, 6.43], "O10": [13.62, 7.94, 12.08], "O12": [4.92, 4.94, 12.6], "O13": [14.26, 7.82, 5.14], "O14": [7.79, 2.68, 4.62], "O18": [10.21, 7.28, 7.59], "O22": [10.97, 11.19, 14.2], "O28": [14.62, 5.83, 7.14], "O32": [10.97, 9.99, 8.37], "O33": [9.4, 5.78, 13.79], "O34": [11.22, 7.82, 13.62], "O39": [5.9, 3.65, 2.94], "O44": [9.26, 9.39, 3.01], "O46": [9.2, 9.34, 15.52], "O47": [13.32, 12.65, 14.02], "O51": [3.04, 2.16, 1.29], "O58": [11.68, 8.09, 10.46], "O59": [14.79, 6.79, 9.88], "O62": [6.07, 7.19, 12.47], "O64": [12.74, 7.78, 8.34], "O66": [8.31, 8.27, 13.47], "O68": [13.14, 9.72, 14.0], "O71": [7.47, 4.83, 1.18], "O72": [2.31, 5.26, 13.6], "O80": [12.14, 6.45, 6.12], "O81": [5.11, 5.88, 15.01], "W82": [13.67, 8.04, 10.18], "W92": [13.7, 7.18, 6.76], "W95": [12.97, 7.91, 13.79], "W97": [1.13, 5.78, 2.85], "W98": [10.73, 8.42, 8.94], "W103": [9.39, 7.3, 14.51], "W105": [12.65, 11.38, 14.9], "Ti108": [9.9, 11.03, 15.77]}}, {"charge": "−2", "unpaired_electrons": 0, "lowest_of_the_charges_tried_at_fermi_levels": "unknown, as one charge has no reliable energy", "formation_energy_in_r2scan_ev": 1.81, "correction_included_in_hse06_ev": 0.22, "bonds_of_the_added_Ti": "O at 1.71, O at 1.87, O at 1.87, O at 1.92, O at 2.17 Å", "other_minima": [{"uncorrected_energy_over_this_in_hse06_ev": 0.12, "unpaired_electrons": 0}], "unpaired_electrons_tried_in_either_method": [0, 2], "starts": {"HSE06": 2, "r²SCAN": 13}, "largest_force_ev_per_angstrom": 0.024, "relaxed_positions_of_atoms_that_moved_over_0.15_angstrom": {"O1": [8.22, 11.91, 15.36], "O5": [12.84, 9.44, 4.01], "O6": [4.52, 9.52, 12.48], "O7": [6.94, 9.29, 11.22], "O10": [13.56, 8.05, 12.13], "O13": [14.37, 7.75, 5.26], "O15": [4.2, 8.76, 2.12], "O18": [10.21, 7.39, 7.63], "O19": [7.73, 4.5, 8.12], "O20": [5.84, 8.3, 14.68], "O22": [10.85, 11.22, 14.44], "O25": [5.96, 11.67, 1.27], "O28": [14.58, 5.83, 7.3], "O29": [2.66, 12.11, 0.82], "O32": [10.9, 10.08, 8.52], "O33": [9.44, 5.72, 13.89], "O34": [11.11, 7.85, 13.69], "O35": [6.76, 6.83, 10.19], "O36": [11.6, 10.24, 2.04], "O37": [3.95, 6.5, 10.44], "O38": [4.41, 10.16, -0.03], "O43": [6.72, 10.58, 13.64], "O44": [9.36, 9.3, 2.98], "O46": [8.98, 9.16, 15.44], "O47": [13.24, 12.62, 14.1], "O51": [2.95, 2.11, 1.33], "O58": [11.65, 8.13, 10.54], "O59": [14.83, 6.99, 9.97], "O61": [1.77, 9.52, 0.88], "O62": [5.81, 7.15, 12.41], "O63": [7.15, 13.24, 13.11], "O64": [12.73, 7.9, 8.41], "O66": [8.2, 8.03, 13.24], "O67": [9.09, 8.44, 9.86], "O68": [13.01, 9.74, 14.09], "O72": [2.18, 5.26, 13.68], "O77": [6.52, 11.8, 5.5], "O80": [12.16, 6.53, 6.21], "W82": [13.64, 8.18, 10.24], "W84": [6.09, 8.97, 12.78], "W86": [6.73, 12.25, 14.39], "W87": [5.33, 5.84, 11.12], "W89": [4.02, 7.61, 3.47], "W91": [7.2, 8.43, 9.44], "W92": [13.74, 7.21, 6.86], "W95": [12.89, 7.97, 13.83], "W97": [0.97, 5.47, 2.88], "W98": [10.71, 8.48, 9.03], "W101": [6.82, 7.83, 5.85], "W102": [11.33, 5.85, 2.49], "W103": [9.25, 7.32, 14.43], "W104": [7.15, 10.76, 6.91], "W105": [12.57, 11.44, 15.09], "W106": [3.12, 10.42, 1.29], "Ti108": [9.64, 10.7, 15.77]}}, {"charge": "−3", "unpaired_electrons": 1, "carriers": "some trapped elsewhere in the film", "lowest_of_the_charges_tried_at_fermi_levels": "unknown, as one charge has no reliable energy", "formation_energy_in_r2scan_ev": 4.24, "correction_included_in_hse06_ev": 0.44, "bonds_of_the_added_Ti": "O at 1.70, O at 1.87, O at 1.88, O at 1.93, O at 2.17 Å", "atoms_with_most_spin": [{"atom": "W88", "spin": 0.47, "from_the_added_atom_angstrom": 5.3, "bonds": "O at 1.68, O at 1.93, O at 1.95, O at 1.96, O at 1.99, O at 2.21 Å"}, {"atom": "W102", "spin": 0.12, "from_the_added_atom_angstrom": 3.7, "bonds": "O at 1.79, O at 1.81, O at 1.82, O at 2.00, O at 2.01, O at 2.02 Å"}], "unpaired_electrons_tried_in_either_method": [1], "starts": {"HSE06": 3, "r²SCAN": 10}, "largest_force_ev_per_angstrom": 0.036, "relaxed_positions_of_atoms_that_moved_over_0.15_angstrom": {"O1": [8.2, 11.95, 15.37], "O4": [3.05, 10.84, 3.13], "O5": [12.83, 9.43, 4.02], "O6": [4.53, 9.51, 12.51], "O7": [6.94, 9.31, 11.24], "O9": [10.03, 4.85, 6.44], "O10": [13.6, 8.05, 12.16], "O12": [4.82, 4.8, 12.58], "O13": [14.36, 7.75, 5.25], "O18": [10.19, 7.37, 7.66], "O20": [5.84, 8.3, 14.71], "O21": [10.59, 11.19, 4.69], "O22": [10.83, 11.26, 14.46], "O25": [5.94, 11.69, 1.25], "O28": [14.57, 5.81, 7.31], "O29": [2.63, 12.12, 0.81], "O32": [10.91, 10.04, 8.47], "O33": [9.39, 5.74, 13.89], "O34": [11.07, 7.88, 13.65], "O36": [11.59, 10.27, 2.07], "O37": [3.95, 6.5, 10.48], "O38": [4.4, 10.16, -0.02], "O42": [0.88, 9.81, 4.87], "O43": [6.71, 10.59, 13.66], "O44": [9.33, 9.34, 3.0], "O46": [8.96, 9.2, 15.49], "O47": [13.23, 12.64, 14.14], "O51": [2.98, 2.11, 1.33], "O58": [11.66, 8.1, 10.56], "O59": [14.82, 6.97, 9.97], "O60": [14.3, 9.72, 10.02], "O61": [1.76, 9.53, 0.92], "O64": [12.74, 7.89, 8.44], "O66": [8.18, 8.08, 13.31], "O67": [9.09, 8.44, 9.88], "O68": [12.96, 9.78, 14.06], "O72": [2.26, 5.33, 13.68], "O77": [6.53, 11.8, 5.5], "O80": [12.17, 6.52, 6.24], "W82": [13.64, 8.17, 10.26], "W84": [6.1, 8.98, 12.81], "W86": [6.72, 12.27, 14.4], "W89": [4.03, 7.62, 3.49], "W91": [7.24, 8.46, 9.45], "W92": [13.73, 7.19, 6.87], "W95": [12.84, 8.01, 13.83], "W97": [0.99, 5.49, 2.91], "W98": [10.73, 8.45, 9.01], "W101": [6.82, 7.8, 5.87], "W102": [11.34, 5.91, 2.52], "W103": [9.25, 7.33, 14.47], "W105": [12.56, 11.45, 15.12], "W106": [3.11, 10.45, 1.3], "Ti108": [9.63, 10.73, 15.79]}}, {"charge": "−4", "unpaired_electrons": 2, "carriers": "some trapped elsewhere in the film", "lowest_of_the_charges_tried_at_fermi_levels": "unknown, as one charge has no reliable energy", "formation_energy_in_r2scan_ev": 7.0, "bonds_of_the_added_Ti": "O at 1.68, O at 1.88, O at 1.90, O at 1.97, O at 2.06 Å", "atoms_with_most_spin": [{"atom": "W89", "spin": 0.54, "from_the_added_atom_angstrom": 5.6, "bonds": "O at 1.77, O at 1.89, O at 1.94, O at 2.00, O at 2.00, O at 2.09 Å"}, {"atom": "W88", "spin": 0.47, "from_the_added_atom_angstrom": 5.2, "bonds": "O at 1.68, O at 1.93, O at 1.96, O at 1.96, O at 1.99, O at 2.20 Å"}, {"atom": "W97", "spin": 0.13, "from_the_added_atom_angstrom": 5.3, "bonds": "O at 1.82, O at 1.84, O at 1.85, O at 1.95, O at 1.98, O at 1.99 Å"}, {"atom": "W101", "spin": 0.11, "from_the_added_atom_angstrom": 5.2, "bonds": "O at 1.76, O at 1.81, O at 1.83, O at 1.98, O at 2.05, O at 2.07 Å"}], "other_minima": [{"uncorrected_energy_over_this_in_hse06_ev": 0.02, "unpaired_electrons": 0}], "unpaired_electrons_tried_in_either_method": [0, 2], "starts": {"HSE06": 6, "r²SCAN": 20}, "largest_force_ev_per_angstrom": 0.037, "relaxed_positions_of_atoms_that_moved_over_0.15_angstrom": {"O1": [8.18, 11.87, 15.48], "O5": [12.78, 9.46, 3.98], "O6": [4.65, 9.38, 12.54], "O7": [7.02, 9.27, 11.24], "O9": [9.99, 4.8, 6.41], "O10": [13.65, 8.08, 12.11], "O12": [4.87, 4.77, 12.62], "O13": [14.29, 7.78, 5.19], "O15": [4.2, 8.79, 2.12], "O18": [10.2, 7.28, 7.67], "O20": [5.91, 8.25, 14.72], "O21": [10.54, 11.15, 4.71], "O22": [10.71, 11.16, 14.44], "O25": [5.97, 11.67, 1.28], "O28": [14.63, 5.85, 7.26], "O29": [2.61, 12.11, 0.7], "O32": [10.89, 10.0, 8.4], "O34": [11.08, 7.86, 13.6], "O35": [6.76, 6.84, 10.17], "O36": [11.44, 10.22, 2.05], "O37": [3.96, 6.56, 10.64], "O38": [4.44, 10.17, -0.02], "O42": [0.8, 9.82, 5.0], "O43": [6.76, 10.57, 13.67], "O46": [8.87, 9.11, 15.65], "O47": [13.05, 12.62, 14.11], "O50": [1.91, 12.32, 4.84], "O51": [2.92, 2.1, 1.35], "O57": [3.36, 8.96, 4.58], "O58": [11.68, 8.1, 10.52], "O59": [14.84, 6.98, 9.93], "O61": [1.76, 9.5, 0.73], "O62": [6.01, 7.07, 12.47], "O63": [7.26, 13.22, 13.18], "O64": [12.75, 7.89, 8.4], "O67": [9.1, 8.42, 9.84], "O68": [12.94, 9.78, 14.01], "O72": [2.31, 5.33, 13.65], "O77": [6.51, 11.83, 5.53], "O80": [12.17, 6.43, 6.24], "O81": [5.04, 5.76, 14.99], "W82": [13.66, 8.19, 10.23], "W84": [6.25, 8.93, 12.84], "W86": [6.76, 12.24, 14.45], "W87": [5.38, 5.85, 11.19], "W89": [4.14, 7.65, 3.47], "W91": [7.21, 8.45, 9.44], "W92": [13.71, 7.19, 6.82], "W95": [12.84, 8.0, 13.77], "W97": [1.07, 5.66, 2.86], "W98": [10.73, 8.42, 8.98], "W101": [6.84, 7.82, 5.87], "W105": [12.42, 11.4, 15.1], "W106": [3.06, 10.44, 1.23], "Ti108": [9.62, 10.6, 15.89]}}]}